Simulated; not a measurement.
{"formula": "K2W2O7", "space_group": "P2_1/c", "property": "spin–orbit splittings at the band edges", "method": {"name": "r²SCAN with spin–orbit coupling", "program": "dft", "known_error": "In our tests on 11 semiconductors with no atom heavier than tellurium, r²SCAN's split-off energies were typically 5% under the measured ones (in Carrier and Wei, arXiv:cond-mat/0403409), while its gaps are usually too narrow, and its spin splittings have had only one test against measurement (Sakano et al., arXiv:1205.3005)."}, "notes": ["The bands, and so the gap, were made self-consistent with spin–orbit coupling, with no atom moved.", "The crystal has an inversion, which with time reversal keeps every level twofold, so no band's spins are split.", "Coordinates of k are in the reciprocal axes of the conventional cell.", "The remaining notes are on the crystal's structure and ground state.", "The measured crystal that matches it was made under high pressure, and may be only metastable at normal pressure.", "The gap in r²SCAN is typically 20 to 30% too narrow, by our tests."], "values": {"r²SCAN_gap_without_the_coupling_eV": 2.87, "r²SCAN_gap_with_the_coupling_eV": 2.84, "valence_top_at": "zone-boundary point k = (0.5, 0, −0.5)", "conduction_bottom_at": "zone-boundary point k = (0, 0.5, 0.5)", "valence_spin_splitting_meV": 0, "valence_spin_splitting_coefficient_α_eV_Å": 0, "conduction_spin_splitting_meV": 0, "conduction_spin_splitting_coefficient_α_eV_Å": 0}, "structure": {"cell": {"a": 3.899, "b": 13.696, "c": 6.003, "beta": 90.39}, "sites": [["K", "4e", 0.4879, 0.1677, 0.1707], ["W", "4e", 0.0492, 0.5667, 0.7834], ["O", "2a", 0, 0, 0], ["O", "4e", -0.0039, 0.0819, 0.4116], ["O", "4e", -0.0048, 0.1879, 0.8116], ["O", "4e", 0.4898, 0.056, 0.7243]], "relaxed_in": "r²SCAN", "starting_structure": "a measured one from the Crystallography Open Database"}, "ground_state": {"method": "r²SCAN", "program": "dft", "energy_above_hull_meV_per_atom": 0, "magnetic_order": "none"}, "notes_on_the_results": {"notes": ["Without the coupling, neither edge is a threefold level that lies clear of the other bands, so no split-off energy is given."]}, "run_times": {"this_property": ["r²SCAN+SOC single point with band energies (22 atoms, 30 k-points, with a search for the band edges over many further k-points): 28 s on 16 vCPUs (AMD EPYC)."]}}